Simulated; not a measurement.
{"formula": "Sr8AsN4", "space_group": "C2/m", "property": "magnetic ground state among collinear orders", "method": {"name": "r²SCAN+rVV10", "program": "dft", "known_error": "On metals with no moment on V to Ni or in an f shell in our tests, it told rightly whether a magnet has a net moment or is an antiferromagnet in 4 of 7, gave moments to 7 of 18 that have no magnetic order, and made weak magnets' moments several times too large. Its competing phases and elements may have used any of our builds. Put on one zero, their energies agreed within 0.13 meV per atom in nine of ten, but about one magnetic run in fifty ended in another state."}, "notes": ["The polarisation is averaged over about 0.1 eV."], "caution": "Some of these results are doubtful; see the notes after them.", "values": {"magnetic_order": "ferromagnetic", "kind_of_order_is_decided_in_this_method": false, "net_moment_μB_per_formula_unit": 0.61, "magnetisation_T": 0.019, "spin_polarisation_at_fermi_level_percent": 23, "list_of_orders": [{"order": "parallel spins", "energy_meV_per_magnetic_atom": 0}, {"order": "no moments", "energy_meV_per_magnetic_atom": 7.5}]}, "structure": {"cell": {"a": 13.339, "b": 7.63, "c": 9.672, "beta": 131.18}, "sites": [["Sr", "4i", 0.0055, 0, 0.3272], ["Sr", "4i", 0.4888, 0, 0.3068], ["Sr", "8j", 0.2409, 0.2387, 0.311], ["As", "2a", 0, 0, 0], ["N", "4h", 0, 0.2573, 0.5], ["N", "4i", 0.2694, 0, 0.5364]], "relaxed_in": "r²SCAN+rVV10", "starting_structure": "a calculated one from the Alexandria database"}, "ground_state": {"method": "r²SCAN+rVV10", "program": "dft", "energy_above_hull_meV_per_atom": 52}, "notes_on_the_results": {"notes": ["By their coarse meshes of k-points, the list's energies can be several meV off.", "The magnetic order is undecided, since no order with opposed spins was tried. The values are for parallel spins. The moment lies between the atoms. DFT often gives a metal weak moments that the real one lacks, so this one's may not be real.", "This is the lowest state found from two collinear starts. The list's distances and energies, per N, are from rougher runs with fewer k-points, on the structure relaxed from parallel spins. With the full k-points, and relaxed only where that promised a gain, the best other state lies 6.4 meV per N higher. Most of the moment lies outside the spheres of the atoms that count as magnetic, so these energies aren't couplings between those atoms' spins."]}}